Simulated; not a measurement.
{"formula": "La2MnIr4P3", "space_group": "P-4m2", "property": "relaxed structure and formation energy", "method": {"name": "r²SCAN", "program": "our DFT code", "known_error": "On magnetic metals in our tests, it missed measured formation enthalpies by 0.08 eV per atom and volumes by 2% on average. Its competing phases and elements may have used any of our builds. Put on one zero, their energies agreed within 0.13 meV per atom in nine of ten, but about one magnetic run in fifty ended in another state."}, "notes": ["A learned potential took the relaxation's first steps, and DFT finished it. No distortion of lower symmetry was looked for, except any that an order of spins or orbitals brings, so the crystal may be unstable against one.", "The values with spin–orbit coupling rest on a further run, with no atom moved and the spins started along c. All the others leave it out. In our tests on six compounds, our DFT code and VASP differed by 0.01 eV per atom on average in the coupling's effect on the formation energy.", "The hull is built from a list of measured and predicted phases of these elements, in the same method. Most of those were relaxed by a learned potential and then loosely by DFT, which in a few left the potential's cell as it was.", "In our tests the cohesive energies of 22 transition metals missed by 0.4 eV per atom on average, and a compound carries its elements' errors in proportion.", "The states at the Fermi level are averaged over about 0.1 eV.", "A label such as Ir1 counts that element's sites, in the structure's order.", "Our list of phases has no other structure of this formula, so none was compared.", "r²SCAN can give a metal moments that are too large, or that the real one lacks, and can choose the wrong order."], "values": {"formation_energy_eV_per_atom": -1.023, "energy_above_hull_meV_per_atom": 60, "cohesive_energy_eV_per_atom": 6.0, "band_gap_eV": 0.0, "states_at_fermi_level_per_eV_per_atom": 0.47, "unenhanced_sommerfeld_coefficient_mJ_per_K2_per_mol_of_atoms": 1.1, "density_g_per_cm3": 11.56, "volume_Å3_per_atom": 17.16, "magnetic_order": "antiferromagnetic", "kind_of_order_is_decided_in_this_method": true, "net_moment_μB_per_formula_unit": 0.0, "formation_energy_with_spin_orbit_eV_per_atom": -1.009, "band_gap_with_spin_orbit_eV": 0.0, "states_at_fermi_level_with_spin_orbit_per_eV_per_atom": 0.5, "dimensions_of_bonding": 3, "is_polar": false, "nearest_neighbours_Å": {"Ir–P": 2.36, "Mn–Ir": 2.44, "La–P": 3.15}, "neighbours": {"La": "6 P (4 at 3.15 and 2 at 3.23 Å), 8 Ir (4 at 3.16 and 4 at 3.26 Å) and 2 Mn at 3.23 Å [LaP₆ trigonal prism; 1 more P at 3.87 Å]", "Mn": "4 Ir at 2.44 Å, 4 P at 2.93 Å and 4 La at 3.23 Å", "Ir1 and Ir2": "4 P at 2.47 Å, 4 Ir at 2.93 Å and 4 La at 3.26 Å [IrP₄ tetrahedron, angles 107 to 114°]", "Ir3": "3 P (1 at 2.36 and 2 at 2.44 Å), 2 Mn at 2.44 Å and 4 La at 3.16 Å", "P1": "4 Ir at 2.44 Å, 4 Mn at 2.93 Å and 4 La at 3.23 Å [distorted PIr₄Mn₄La₄ cuboctahedron]", "P2": "5 Ir (1 at 2.36 and 4 at 2.47 Å) and 4 La at 3.15 Å"}, "lowest_mixture_of_other_formulas": [{"formula": "La4Ir8P7", "space_group": "P2_1/m", "share_of_atoms": 0.633, "formation_energy_eV_per_atom": -1.154, "structure_is_by_analogy": true}, {"formula": "MnIr", "space_group": "P4/mmm", "share_of_atoms": 0.2, "formation_energy_eV_per_atom": -0.471, "structure_is_by_analogy": true}, {"formula": "LaIrP", "space_group": "P2_13", "share_of_atoms": 0.1, "formation_energy_eV_per_atom": -1.361, "structure_is_from": "Alexandria"}, {"formula": "LaP", "space_group": "Fm-3m", "share_of_atoms": 0.067, "formation_energy_eV_per_atom": -1.823, "structure_is_from": "the Materials Project"}], "energy_above_that_mixture_meV_per_atom": 60}, "structure": {"cell": {"a": 4.142, "c": 10.003}, "sites": [["La", "2g", 0, 0.5, 0.2482], ["Mn", "1a", 0, 0, 0], ["Ir", "1c", 0.5, 0.5, 0.5], ["Ir", "1d", 0, 0, 0.5], ["Ir", "2g", 0, 0.5, 0.8712], ["P", "1b", 0.5, 0.5, 0], ["P", "2g", 0, 0.5, 0.6354]], "relaxed_in": "r²SCAN", "before_relaxation": {"source": "a calculated one from the Alexandria database", "space_group": "P-4m2", "cell": {"a": 4.151, "c": 9.991}, "sites": [["La", "2g", 0, 0.5, 0.2453], ["Mn", "1a", 0, 0, 0], ["Ir", "1c", 0.5, 0.5, 0.5], ["Ir", "1d", 0, 0, 0.5], ["Ir", "2g", 0, 0.5, 0.8741], ["P", "1b", 0.5, 0.5, 0], ["P", "2g", 0, 0.5, 0.6368]]}}, "notes_on_the_results": {"notes": ["Through its 6 P, La shares faces with 2 La, edges with 2 La, 2 Mn and 9 Ir, and corners with 8 La (La–P–La 126 to 137°), 4 Mn and 10 Ir. Through its 4 P, Mn shares edges with 4 La, 4 Mn and 4 Ir, and corners with 8 La, 4 Mn (Mn–P–Mn 180°) and 8 Ir. Through their 4 P, Ir1 and Ir2 each share edges with 4 La and 4 Ir, and corners with 8 La and 8 Ir (Ir–P–Ir 114 to 123°). Through its 3 P, Ir3 shares edges with 5 La and 2 Mn, and corners with 2 La, 4 Mn and 10 Ir (Ir–P–Ir 106 to 123°).", "The formation energy is relative to double hcp La, antiferromagnetic δ-Mn (lower in r²SCAN than its usual form), fcc Ir and black P (measured enthalpies usually start from red P or else from white P, which lies higher)."]}, "run_times": {"relaxation_and_ground_state": ["The learned potential PET-OMat, first guess at the structure, which DFT may not use (10 atoms): 7 s on 4 vCPUs (AMD EPYC).", "Our DFT code, r²SCAN single point, 8 runs (spin-polarised): from 14 s (10 atoms, 64 k-points) to 44 s (20 atoms, 98 k-points, light settings) on 4 vCPUs (AMD EPYC), summing to 3.5 min.", "Our DFT code, r²SCAN single point, 8 runs (spin-polarised): from 15 s (20 atoms, 108 k-points, light settings) to 90 s (40 atoms, 144 k-points) on 16 vCPUs (AMD EPYC), summing to 5.4 min.", "Our DFT code, r²SCAN relaxation, 4 runs (spin-polarised): from 16 s (10 atoms, 256 k-points, 6 steps) to 2.8 min (40 atoms, 72 k-points, 7 steps) on 16 vCPUs (AMD EPYC), summing to 5.9 min.", "Our DFT code, r²SCAN single point with band energies (20 atoms, 288 k-points, bands at 88 k-points, spin-polarised): 69 s on 16 vCPUs (AMD EPYC).", "Our DFT code, r²SCAN single point with density of states (20 atoms, 75 k-points, 600-point k-mesh for the density of states, spin-polarised): 39 s on 16 vCPUs (AMD EPYC).", "Our DFT code, r²SCAN+SOC single point with density of states (20 atoms, 75 k-points, 600-point k-mesh for the density of states): 89 s on 16 vCPUs (AMD EPYC).", "Together these used 4.1 vCPU-hours."]}}